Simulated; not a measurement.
{"formula": "Fe9Co7", "space_group": "Pm-3m", "property": "magnetocrystalline anisotropy and orbital moments", "method": {"name": "r²SCAN with spin–orbit coupling, by second variation with a local stand-in for r²SCAN's exchange–correlation kernel in the spins' response", "program": "dft", "known_error": "We haven't tested its orbital moments against measurements."}, "notes": ["Orbital moments are means over a site's atoms, within atomic spheres, in second variation, and positive where parallel to the atom's spin.", "The finest k-mesh has 256 points, with 107 empty bands and a smearing of 0.1 eV.", "An element's sites are numbered as they come in the structure.", "The remaining notes are on the crystal's structure and ground state.", "r²SCAN can give a metal moments that are too large, or that the real one lacks, and can choose the wrong order."], "structure": {"cell": {"a": 5.677}, "sites": [["Fe", "1a", 0, 0, 0], ["Fe", "8g", 0.2504, 0.2504, 0.2504], ["Co", "1b", 0.5, 0.5, 0.5], ["Co", "3c", 0, 0.5, 0.5], ["Co", "3d", 0.5, 0, 0]], "relaxed_in": "r²SCAN", "starting_structure": "a calculated one from the Materials Project"}, "values": {"anisotropy_constant_MJ_per_m3": null, "spin_magnetisation_T": 2.46, "orbital_moments_μB": {"spins along a": {"Fe1": 0.043, "Fe2": 0.044, "Co1": 0.063, "Co2": 0.059, "Co3": 0.062}}}, "ground_state": {"method": "r²SCAN", "program": "dft", "energy_above_hull_meV_per_atom": 0, "magnetic_order": "ferromagnetic"}, "notes_on_the_results": {"notes": ["Spin–orbit coupling is added to the collinear state by second variation. In r²SCAN the spin moments within atomic spheres are Fe1 2.66, Fe2 3.04, Co1 1.95, Co2 1.94, Co3 1.95 μB.", "The crystal and its order are cubic, so to second order in the coupling no direction is favoured. The fourth-order constant that is left isn't calculated. In a metal it is usually some hundredths of a MJ/m³, but can be much more where an atom has a large orbital moment."]}, "run_times": {"this_property": ["r²SCAN single point with force-theorem magnetic anisotropy (16 atoms, 256 k-points, spin-polarised): 82 s on 4 vCPUs (AMD EPYC)."]}}